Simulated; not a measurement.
{"formula": "BaRuTeO6", "space_group": "P312", "property": "lattice thermal conductivity", "of": {"temperature_K": 600}, "method": {"name": "the phonons' Boltzmann equation with three-phonon, four-phonon and isotope scattering but none by spins, and wave-like tunnelling between branches, on forces from r²SCAN", "program": "The DFT code, phono3py 4.13 and FourPhonon 1.3, with our own scripts for the force constants", "known_error": "In our test of r²SCAN near 300 K on 44 crystals that are bonded in three dimensions, it lay typically 13% above single crystals' measured values and 50% above polycrystals', and one in ten was off by a factor of 2. None of those was a metal or a magnet, or held hydrogen."}, "notes": ["The crystal is taken as perfectly ordered, and any mixing of its elements on one kind of site, as in a solid solution, would usually lower the conductivity, and greatly if their masses differ widely.", "The conductivity is a mean over directions, for the perfect lattice as it is at 0 K, whether or not that survives to this temperature.", "The force constants were fitted to the forces in 78 randomly displaced supercells, with Born charges found by perturbation theory with PBEsol+U, on the crystal as relaxed in that, with a U of 3.5 eV on Ru.", "The forces are those of the antiferromagnetic state that was calculated, at 0 K. Heat that the spins carry is left out, and so is their scattering of phonons. That scattering would lower the lattice's part, above all where the spins are disordered. In our test at 300 K, MnF₂, MnO and MnTe, and NiO and Fe₂O₃ with a U, came out at 0.7 to 1.4 times their measured conductivities, but Cr₂O₃ at 3.4 times.", "The strongest bonds set the cubic forces' share, which says little of a loosely held atom.", "The carriers' medians are weighted by the heat that each mode carries, and that of the free path needn't be the product of the other two. These medians follow whichever modes still carry the heat, so more scattering can raise them.", "Branches are counted from the lowest at each wavevector.", "The phonons' mesh has 1,089 wavevectors, and a listed mode's share of the heat is that of all its equivalent wavevectors together. The modes nearest Γ also stand for the longer waves that the mesh misses, so their shares, and those of the lowest frequencies, depend on the mesh.", "Tunnelling between branches is in the conductivity, and is left out of the shares of the heat and of the medians.", "The heat capacity and the diffusivity too are the vibrations' alone.", "Wavevectors q are in the reciprocal axes of the conventional cell.", "The values leave out spin–orbit coupling.", "The remaining notes are on the crystal's structure and ground state.", "The magnetic orders were compared without spin–orbit coupling, which is strong on Ru, and can change which is lowest.", "r²SCAN can choose the wrong magnetic order, or give one to a crystal that really has none."], "caution": "The crystal's structure or ground state is in some doubt; see the notes after the results.", "values": {"conductivity_W_per_m_K": 2.7, "conductivity_by_axis_W_per_m_K": {"a": 3.3, "b": 3.3, "c": 1.6}, "isotopically_pure_conductivity_W_per_m_K": 2.7, "conductivity_in_100_nm_grains_W_per_m_K": 2.3, "conductivity_by_axis_within_one_100_nm_grain_W_per_m_K": {"a": 2.9, "b": 2.9, "c": 1.3}, "frequency_below_which_heat_is_carried_in_100_nm_grains_cm-1": {"50%": 67, "90%": 260}, "percent_of_heat_by_the_lowest_three_branches_in_100_nm_grains": 64, "lattice_thermal_diffusivity_mm2_per_s": 1.1, "isochoric_heat_capacity_MJ_per_m3_K": 2.49, "heat_carriers": {"median_free_path_nm": 9.2, "median_speed_km_per_s": 2.5, "median_lifetime_ps": 4.7, "percent_of_heat_capacity_that_carries_half_the_heat": 2.1}, "frequency_below_which_heat_is_carried_cm-1": {"50%": 62, "90%": 215}, "percent_of_heat_by_frequency_cm-1": {"0 to 50": 36, "50 to 100": 37, "100 to 150": 9, "150 to 200": 7, "200 to 250": 2, "250 to 300": 4, "300 to 350": 1, "over 350": 4}, "percent_of_heat_by_branch": {"1": 20, "2": 23, "3": 27, "4": 3, "5": 2, "6": 7, "7 to 27": 18}, "modes_that_carry_the_most_heat": [{"branch": 3, "at": "q = (1/11, 0, 0)", "equivalent_wavevectors": 6, "frequency_cm-1": 40, "speed_km_per_s": 5.9, "lifetime_ps": 18, "percent_of_heat": 7.5}, {"branch": 3, "at": "q = (1/11, 0, 1/9)", "equivalent_wavevectors": 12, "frequency_cm-1": 47, "speed_km_per_s": 5.3, "lifetime_ps": 7.2, "percent_of_heat": 4.2}, {"branch": 2, "at": "q = (1/11, 0, 1/9)", "equivalent_wavevectors": 12, "frequency_cm-1": 27, "speed_km_per_s": 2.7, "lifetime_ps": 19, "percent_of_heat": 3.0}, {"branch": 3, "at": "q = (0, 0, 1/9)", "equivalent_wavevectors": 2, "frequency_cm-1": 28, "speed_km_per_s": 4.3, "lifetime_ps": 36, "percent_of_heat": 2.9}, {"branch": 1, "at": "q = (1/11, 0, 1/9)", "equivalent_wavevectors": 12, "frequency_cm-1": 23, "speed_km_per_s": 3.1, "lifetime_ps": 8.6, "percent_of_heat": 1.8}, {"branch": 3, "at": "q = (1/11, 1/11, 0)", "equivalent_wavevectors": 6, "frequency_cm-1": 66, "speed_km_per_s": 4.7, "lifetime_ps": 7.4, "percent_of_heat": 1.6}, {"branch": 3, "at": "q = (1/11, 0, 2/9)", "equivalent_wavevectors": 12, "frequency_cm-1": 62, "speed_km_per_s": 3.8, "lifetime_ps": 5.4, "percent_of_heat": 1.3}, {"branch": 2, "at": "q = (1/11, 0, 0)", "equivalent_wavevectors": 6, "frequency_cm-1": 21, "speed_km_per_s": 3.0, "lifetime_ps": 10, "percent_of_heat": 1.1}], "heat_capacity_weighted_anharmonic_linewidth_percent_of_frequency": 3.7, "cubic_forces_at_classical_thermal_displacements_percent_of_harmonic": 21, "four_phonon_percent_of_heat_carrying_phonons_scattering": 11, "tunnelling_percent_of_conductivity": 13}, "structure": {"cell": {"a": 5.273, "c": 5.759}, "sites": [["Ba", "1a", 0, 0, 0], ["Ru", "1d", "1/3", "2/3", 0.5], ["Te", "1f", "2/3", "1/3", 0.5], ["O", "6l", 0.3905, 0.0066, 0.6917]], "relaxed_in": "r²SCAN", "starting_structure": "a calculated one, made by putting other elements into a structure from the Materials Project or the Crystallography Open Database and relaxing it with the learned potential PET-OMat"}, "ground_state": {"method": "r²SCAN", "program": "dft", "energy_above_hull_meV_per_atom": 0, "magnetic_order": "antiferromagnetic", "kind_of_order_is_decided_in_this_method": false}, "notes_on_the_results": {"notes": ["The conductivity would be 12% higher without four-phonon scattering, and unchanged in the relaxation-time approximation.", "Our own correction for the longest sound waves, which phono3py's mesh samples poorly, gives 8% of the conductivity.", "The grains' walls are taken to scatter every phonon. The conductivity in grains includes 0.37 W/(m K) of tunnelling, which was calculated again with the walls' scattering added to the modes' widths. The values by axis within one grain include tunnelling.", "Tunnelling isn't calculated again for the mean values without four-phonon scattering and with one isotope of each element, but is held at 0.36 W/(m K).", "By the fitted force constants, the lowest optical mode at Γ is 91 cm⁻¹, moving the atoms mostly perpendicular to c, with 70% of its kinetic energy on Ba and 11% on Te; and the lowest mode of the waves that double the cell, at L, is 46 cm⁻¹, moving the atoms mostly perpendicular to c, with 45% of its kinetic energy on Ba, 20% on O, 20% on Te and 15% on Ru. A mode can be low because its atoms are heavy, so these shares needn't show which atom is held most loosely.", "A separate calculation of its harmonic spectrum, by frozen waves, found no imaginary mode at its own wavevectors.", "The remaining notes are on the crystal's structure and ground state.", "The magnetic order is undecided, since the lowest states are too close to rank with confidence.", "The gap depends on the order: in r²SCAN and on the same k-points, another state, with a net moment of 2.0 μB per formula unit, has a gap that is 0.09 eV narrower.", "Without a U, the gap in r²SCAN of a compound with moments on an open d shell can be several times too narrow."]}, "run_times": {"this_property": ["Drawing of randomly displaced supercells: 1 s on 4 vCPUs (AMD EPYC).", "r²SCAN single point, 82 runs (spin-polarised): from 16 s (54 atoms, 2×2×2 k-mesh) to 78 s (90 atoms, 2×2×2 k-mesh) on 16 vCPUs (AMD EPYC), summing to 64 min.", "PBEsol+U single point, 5 runs (18 atoms, spin-polarised): from 9 s (32 k-points, light settings) to 29 s (196 k-points) on 4 vCPUs, summing to 77 s.", "PBEsol+U search for the lowest filling of the orbitals, 2 runs (18 atoms, 12 k-points, spin-polarised, light settings): 7 to 32 s each on 4 vCPUs.", "PBEsol+U relaxation (18 atoms, 48 k-points, spin-polarised, 5 steps): 8 s on 16 vCPUs (AMD EPYC).", "PBEsol+U single point with band energies, 3 runs (18 atoms, 196 k-points, spin-polarised): from 13 s (bands at 26 k-points) to 19 s (bands at 42 k-points) on 16 vCPUs (AMD EPYC), summing to 48 s.", "PBEsol+U DFPT permittivity and Born charges with their ground state (18 atoms, 75 k-points, further k-points of its own for the field's response, spin-polarised): 33 s on 16 vCPUs (AMD EPYC).", "phono3py and FourPhonon, phonon Boltzmann transport with three-phonon scattering and randomly sampled four-phonon processes, after a fit of force constants to given forces (9 atoms, 1,089 three-phonon q-points): 4.5 min on 16 vCPUs (AMD EPYC).", "Together these used 19 vCPU-hours."]}}